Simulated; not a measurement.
{"formula": "Sr2BiTe", "space_group": "Cmcm", "property": "relaxed structure and formation energy", "method": {"name": "r²SCAN+rVV10", "program": "our DFT code"}, "notes": ["A learned potential took the relaxation's first steps, and DFT finished it. No distortion of lower symmetry was looked for, except any that an order of spins or orbitals brings, so the crystal may be unstable against one.", "The values with spin–orbit coupling rest on a further run, with no atom moved. All the others leave it out. In our tests on six compounds, our DFT code and VASP differed by 0.01 eV per atom on average in the coupling's effect on the formation energy.", "The hull is built from a list of measured and predicted phases of these elements, in the same method. Most of those were relaxed by a learned potential and then loosely by DFT, which in a few left the potential's cell as it was.", "Without spin–orbit coupling, which lowers free atoms of Tl, Pb, Bi and Po, the cohesive energy is too high.", "The states at the Fermi level are averaged over about 0.1 eV.", "A label such as Sr1 counts that element's sites, in the structure's order.", "The formation energy is relative to fcc Sr (ferromagnetic in r²SCAN+rVV10, unlike the real metal; the moments lower that metal by about 8 meV per Sr atom), rhombohedral Bi and trigonal Te.", "Our list of phases has no other structure of this formula, so none was compared."], "values": {"formation_energy_eV_per_atom": -1.429, "energy_above_hull_meV_per_atom": 102, "cohesive_energy_eV_per_atom": 3.66, "band_gap_eV": 0.0, "states_at_fermi_level_per_eV_per_atom": 0.47, "unenhanced_sommerfeld_coefficient_mJ_per_K2_per_mol_of_atoms": 1.1, "density_g_per_cm3": 5.78, "volume_Å3_per_atom": 36.74, "magnetic_order": "none", "formation_energy_with_spin_orbit_eV_per_atom": -1.447, "band_gap_with_spin_orbit_eV": 0.0, "states_at_fermi_level_with_spin_orbit_per_eV_per_atom": 0.25, "dimensions_of_bonding": 3, "is_polar": false, "nearest_neighbours_Å": {"Sr–Te": 3.28, "Sr–Bi": 3.37}, "neighbours": {"Sr1": "1 Te at 3.28 Å and 6 Bi (4 at 3.37 and 2 at 3.79 Å)", "Sr2": "5 Te (1 at 3.31 and 4 at 3.36 Å) and 1 Bi at 3.53 Å", "Bi": "7 Sr (4 at 3.37, 1 at 3.53 and 2 at 3.79 Å) and 2 Bi at 3.51 Å", "Te": "6 Sr (1 at 3.28, 1 at 3.31 and 4 at 3.36 Å) [TeSr₆ octahedron]"}, "lowest_mixture_of_other_formulas": [{"formula": "SrTe", "space_group": "Fm-3m", "share_of_atoms": 0.5, "formation_energy_eV_per_atom": -2.04, "structure_is_from": "the Materials Project"}, {"formula": "Sr11Bi10", "space_group": "I4/mmm", "share_of_atoms": 0.404, "formation_energy_eV_per_atom": -1.06, "structure_is_from": "the Materials Project"}, {"formula": "Sr2Bi3", "space_group": "Pnna", "share_of_atoms": 0.096, "formation_energy_eV_per_atom": -0.855, "structure_is_from": "the Materials Project"}], "energy_above_that_mixture_meV_per_atom": 102}, "structure": {"cell": {"a": 4.788, "b": 26.114, "c": 4.701}, "sites": [["Sr", "4c", 0, 0.0626, 0.25], ["Sr", "4c", 0, 0.3148, 0.25], ["Bi", "4c", 0, 0.4502, 0.25], ["Te", "4c", 0, 0.188, 0.25]], "relaxed_in": "r²SCAN+rVV10", "before_relaxation": {"source": "a calculated one from the Alexandria database", "space_group": "Cmcm", "cell": {"a": 4.837, "b": 26.404, "c": 4.742}, "sites": [["Sr", "4c", 0, 0.0632, 0.25], ["Sr", "4c", 0, 0.3144, 0.25], ["Bi", "4c", 0, 0.4511, 0.25], ["Te", "4c", 0, 0.1882, 0.25]]}}, "notes_on_the_results": {"notes": ["Through its 1 Te, Sr1 shares corners with 5 Sr (Sr–Te–Sr 89 to 180°). Through its 5 Te, Sr2 shares edges with 8 Sr, and corners with 9 Sr (Sr–Te–Sr 89 to 180°). That count leaves out Bi.", "The strongest bonds, judged by their lengths, form a three-dimensional network, which would be layers without the Sr–Bi bonds of 3.79 Å or more.", "No lower state came from starting with parallel or opposed spins."], "on_the_method": {"known_error": "On compounds with a large volume per atom in our tests, it missed measured formation enthalpies by 0.06 eV per atom and volumes by 1.7% on average. Its competing phases and elements may have used any of our builds. Put on one zero, their energies agreed within 0.13 meV per atom in nine of ten, but about one magnetic run in fifty ended in another state."}}, "run_times": {"relaxation_and_ground_state": ["The learned potential PET-MAD, first guess at the structure, which DFT may not use (8 atoms): 16 s on 4 vCPUs (AMD EPYC).", "Our DFT code, r²SCAN+rVV10 single point, 7 runs (8 atoms): from 8 s (160 k-points, light settings) to 31 s (120 k-points, spin-polarised, light settings) on 4 vCPUs (AMD EPYC), summing to 1.9 min.", "Our DFT code, r²SCAN+rVV10 single point, 4 runs (16 atoms, spin-polarised, light settings): from 11 s (60 k-points) to 28 s (96 k-points) on 16 vCPUs (AMD EPYC), summing to 67 s.", "Our DFT code, r²SCAN+rVV10 relaxation, 2 runs (8 atoms): 15 s (160 k-points, 6 steps) and 23 s (324 k-points, 5 steps) on 16 vCPUs (AMD EPYC).", "Our DFT code, r²SCAN+rVV10 single point with band energies (8 atoms, 144 k-points, bands at 147 k-points): 15 s on 16 vCPUs (AMD EPYC).", "Our DFT code, r²SCAN+rVV10 single point with density of states (8 atoms, 72 k-points, 576-point k-mesh for the density of states): 9 s on 16 vCPUs (AMD EPYC).", "Our DFT code, r²SCAN+rVV10+SOC single point with density of states (8 atoms, 72 k-points, 576-point k-mesh for the density of states): 29 s on 16 vCPUs (AMD EPYC).", "Together these used 51 vCPU-minutes."]}}